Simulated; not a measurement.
{"formula": "GdAgO2", "space_group": "P6_3/mmc", "property": "relaxed structure and formation energy", "method": {"name": "r²SCAN", "program": "dft", "known_error": "On oxides and halides in our tests, it missed measured formation enthalpies by 0.07 eV per atom and volumes by 1% on average. Its competing phases and elements may have used any of our builds. Put on one zero, their energies agreed within 0.13 meV per atom in nine of ten, but about one magnetic run in fifty ended in another state."}, "notes": ["A learned potential took the relaxation's first steps, and DFT finished it. No distortion of lower symmetry was looked for, except any that an order of spins or orbitals brings, so the crystal may be unstable against one.", "The hull is built from a list of measured and predicted phases of these elements, in the same method. Most of those were relaxed by a learned potential and then loosely by DFT, which in a few left the potential's cell as it was.", "In our tests the cohesive energies of 22 transition metals missed by 0.4 eV per atom on average, and a compound carries its elements' errors in proportion.", "The formation energy is relative to fcc Ag, ferromagnetic hcp Gd and O₂ molecules.", "Its gap is called direct or indirect in the zone of the magnetic cell, which is twice as large as the crystal's primitive cell and folds its bands.", "The gap in r²SCAN is typically 20 to 30% too narrow, by our tests.", "r²SCAN can choose the wrong magnetic order, or give one to a crystal that really has none."], "values": {"formation_energy_eV_per_atom": -2.382, "energy_above_hull_meV_per_atom": 4, "cohesive_energy_eV_per_atom": 5.52, "band_gap_eV": 2.9, "gap_is_direct": true, "least_direct_gap_eV": 2.9, "density_g_per_cm3": 7.16, "volume_Å3_per_atom": 17.22, "magnetic_order": "antiferromagnetic", "kind_of_order_is_decided_in_this_method": true, "net_moment_μB_per_formula_unit": 0.0, "dimensions_of_bonding": 3, "is_polar": false, "nearest_neighbours_Å": {"Ag–O": 2.05, "Gd–O": 2.32}, "neighbours": {"Ag": "2 O at 2.05 Å (180° apart)", "Gd": "6 O at 2.32 Å [GdO₆ octahedron, angles 79 to 101°]", "O": "1 Ag at 2.05 Å and 3 Gd at 2.32 Å"}, "shortest_distances_of_other_pairs_Å": {"Ag–Ag": 3.58, "Gd–Gd": 3.58, "Ag–Gd": 3.73}, "lowest_mixture_of_other_formulas": [{"formula": "Gd2O3", "space_group": "Ia-3", "share_of_atoms": 0.357, "formation_energy_eV_per_atom": -3.722, "structure_is_from": "the Materials Project"}, {"formula": "Gd3AgO6", "space_group": "P-1", "share_of_atoms": 0.357, "formation_energy_eV_per_atom": -2.856, "structure_is_by_analogy": true}, {"formula": "Ag3O", "space_group": "P-31m", "share_of_atoms": 0.286, "formation_energy_eV_per_atom": -0.128, "structure_is_from": "the Materials Project"}], "energy_above_that_mixture_meV_per_atom": 4}, "structure": {"cell": {"a": 3.58, "c": 12.41}, "sites": [["Ag", "2c", "1/3", "2/3", 0.25], ["Gd", "2a", 0, 0, 0], ["O", "4f", "1/3", "2/3", 0.0845]], "relaxed_in": "r²SCAN", "before_relaxation": {"source": "a calculated one from the Open Quantum Materials Database", "space_group": "P6_3/mmc", "cell": {"a": 3.539, "c": 12.493}, "sites": [["Ag", "2c", "1/3", "2/3", 0.25], ["Gd", "2a", 0, 0, 0], ["O", "4f", "1/3", "2/3", 0.0848]]}}, "notes_on_the_results": {"notes": ["Through its 6 O, Gd shares edges with 6 Gd. That count leaves out Ag.", "Another structure of this formula, one built by analogy with a form of SmAgO₂, in space group R-3m, is level with the crystal, and has nearly the same volume.", "The relaxed crystal is itself among the listed phases, one built by analogy with a form of SmAgO₂."]}, "run_times": {"relaxation_and_ground_state": ["The learned potential PET-OMat, first guess at the structure, which DFT may not use (8 atoms): 9 s on 4 vCPUs (AMD EPYC).", "r²SCAN single point, 10 runs (spin-polarised): from 5 s (8 atoms, 96 k-points, light settings) to 19 s (16 atoms, 48 k-points, light settings) on 4 vCPUs, summing to 1.9 min.", "r²SCAN single point, 3 runs (spin-polarised): from 27 s (32 atoms, 24 k-points, light settings) to 33 s (16 atoms, 162 k-points) on 16 vCPUs (Intel Xeon), summing to 88 s.", "r²SCAN relaxation (8 atoms, 98 k-points, spin-polarised, 5 steps): 23 s on 4 vCPUs (Intel Xeon).", "r²SCAN single point with band energies, 4 runs (16 atoms, 162 k-points, spin-polarised): from 24 s (bands at 78 k-points) to 26 s (bands at 17 k-points) on 16 vCPUs (Intel Xeon), summing to 99 s.", "Together these used 60 vCPU-minutes."]}}